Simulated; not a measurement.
{"formula": "Cs2GeF6", "space_group": "Fm-3m", "property": "Seebeck coefficient against doping and temperature", "of": {"carriers": "holes"}, "method": {"name": "Boltzmann equation at a constant relaxation time, on r²SCAN's bands with spin–orbit coupling", "program": "The DFT code and BoltzTraP2 26.3.1", "known_error": "In our only tests with gaps over 1 eV in r²SCAN, on three oxides and TiCoSb, whose gaps reach 2.2 eV, it fell short of all 14 measured coefficients, typically by a third."}, "notes": ["BoltzTraP2 interpolated the bands from 33 k-points that symmetry leaves distinct, and misses further points near the edges by about 1 meV.", "Each mass is that of one parabolic band with as many holes and the same conductivity or Seebeck coefficient.", "While one sign of carrier conducts, the coefficient depends on how the relaxation time changes with energy, and not on its length. The second set of values has scattering in proportion to the density of states, which in doped crystals missed measurements by more, nearly always falling short, and sometimes had the wrong sign.", "Doping only moves the Fermi level in the static crystal's bands, which is crude at 10²¹ per cm³. Phonon drag and polarons are left out, and whether the crystal can be so doped or so heated isn't calculated.", "The remaining notes are on the crystal's structure and ground state.", "The gap of a halide in r²SCAN is typically 25 to 35% too narrow, by our tests."], "caution": "Some of these results are doubtful; see the notes after them.", "values": {"net_doping_per_cm3": [1e+18, 1e+19, 1e+20, 1e+21], "seebeck_coefficient_microvolt_per_K": {"300 K": [888, 689, 490, 291], "600 K": [905, 707, 509, 309], "900 K": [943, 746, 548, 349]}, "seebeck_coefficient_with_scattering_by_density_of_states_microvolt_per_K": {"300 K": [902, 704, 506, 307], "600 K": [935, 740, 542, 343], "900 K": [1024, 827, 629, 432]}, "conductivity_over_relaxation_time_1e18_per_ohm_m_s": {"300 K": [0.00018, 0.0018, 0.017, 0.17], "600 K": [9.8e-05, 0.00099, 0.0098, 0.096], "900 K": [7.5e-05, 0.00075, 0.0075, 0.074]}, "fermi_level_below_the_valence_band_top_eV": {"300 K": [-0.24, -0.18, -0.12, -0.06], "600 K": [-0.5, -0.39, -0.27, -0.15], "900 K": [-0.77, -0.59, -0.41, -0.23]}, "conductivity_mass_in_electron_masses": {"300 K": [160, 160, 160, 170], "600 K": [290, 290, 290, 290], "900 K": [380, 370, 380, 380]}, "seebeck_mass_in_electron_masses": {"300 K": [21, 21, 21, 20], "600 K": [12, 12, 12, 12], "900 K": [11, 11, 11, 11]}, "highest_power_factor_over_relaxation_time_1e10_W_per_m_K2_s": {"300 K": 1.4, "600 K": 0.91, "900 K": 0.9}, "doping_at_that_power_factor_per_cm3": {"300 K": 1e+21, "600 K": 1e+21, "900 K": 1e+21}, "seebeck_coefficient_at_that_power_factor_microvolt_per_K": {"300 K": 291, "600 K": 309, "900 K": 349}, "gap_of_these_bands_eV": 7.36}, "structure": {"cell": {"a": 8.977}, "sites": [["Cs", "8c", 0.25, 0.25, 0.25], ["Ge", "4a", 0, 0, 0], ["F", "24e", 0.2013, 0, 0]], "relaxed_in": "r²SCAN", "starting_structure": "a measured one from the Crystallography Open Database"}, "ground_state": {"method": "r²SCAN", "program": "dft", "energy_above_hull_meV_per_atom": 0, "magnetic_order": "none"}, "notes_on_the_results": {"notes": ["The holes are so heavy that they may hop rather than move in bands, which the calculation assumes.", "The bands have a gap of 7.36 eV, against a gap of 7.37 eV without spin–orbit coupling.", "Within 0.3 eV of their top, the valence bands have maxima at Γ (one valley, shared by 2 bands) and at Γ (one valley, 0.03 eV lower).", "The highest power factor is sought among the dopings of 10¹⁷ to 10²¹ per cm³ that give the coefficient the carriers' own sign, and leave the Fermi level within 0.5 eV of the gap. At 300, 600 and 900 K it is still rising at one of those limits."]}, "run_times": {"this_property": ["r²SCAN+SOC single point with band energies, 2 runs (9 atoms, 4×4×4 k-mesh): 12 s (bands at 7 k-points) and 15 s (bands at 16 k-points) on 4 vCPUs (AMD EPYC).", "r²SCAN+SOC single point with band energies (9 atoms, 4×4×4 k-mesh, bands at 34 k-points): 7 s on 16 vCPUs (AMD EPYC).", "BoltzTraP2, band interpolation and Boltzmann transport (9 atoms, 14 bands, 33 irreducible k-points): 8 s on 4 vCPUs (AMD EPYC).", "BoltzTraP2, band interpolation and search for valleys (9 atoms, 14 bands, 33 irreducible k-points): 2 s on 4 vCPUs (AMD EPYC).", "Together these used 4.3 vCPU-minutes."]}}